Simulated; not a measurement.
{"formula": "Sr2YNi2AlO7", "space_group": "Ima2", "property": "relaxed structure and formation energy", "method": {"name": "r²SCAN+U (U = 2.4 eV on Ni)", "program": "dft", "known_error": "On oxides and halides with a U in our tests, it missed measured formation enthalpies by 0.03 eV per atom and volumes by 1% on average. Its competing phases and elements may have used any of our builds. Put on one zero, their energies agreed within 0.13 meV per atom in nine of ten, but about one magnetic run in fifty ended in another state."}, "notes": ["The hull is built from a list of measured and predicted phases of these elements, in the same method. Most of those were relaxed by a learned potential and then loosely by DFT, which in a few left the potential's cell as it was.", "The energies of the metals with a U, and of O₂, F₂ and Cl₂, each have a shift that is fitted to measured formation enthalpies.", "A label such as O1 counts that element's sites, in the structure's order.", "Its gap is called direct or indirect in the zone of the magnetic cell, which is twice as large as the crystal's primitive cell and folds its bands.", "In our tests on oxides of divalent Mn or Ni, the gap in r²SCAN with a U was mostly too narrow, by up to 1.8 eV.", "r²SCAN+U can choose the wrong magnetic order, or give one to a crystal that really has none."], "structure": {"cell": {"a": 21.712, "b": 5.614, "c": 5.481}, "sites": [["Sr", "8c", 0.1515, 0.0161, 0], ["Y", "4a", 0, 0, -0.005], ["Ni", "8c", 0.0836, 0.4993, 0.0022], ["Al", "4b", 0.25, 0.5757, 0.9719], ["O", "4b", 0.25, 0.6656, 0.6601], ["O", "8c", 0.0636, 0.2316, 0.2348], ["O", "8c", 0.0703, 0.7309, 0.2721], ["O", "8c", 0.1785, 0.0578, 0.5218]], "relaxed_in": "r²SCAN+U (U = 2.4 eV on Ni)", "before_relaxation": {"source": "a calculated one from the Materials Project", "space_group": "Ima2", "cell": {"a": 21.96, "b": 5.65, "c": 5.523}, "sites": [["Sr", "8c", 0.1504, 0.019, 0], ["Y", "4a", 0, 0, 0.0005], ["Ni", "8c", 0.0843, 0.5009, 0.0032], ["Al", "4b", 0.25, 0.5794, 0.9721], ["O", "4b", 0.25, 0.6568, 0.6553], ["O", "8c", 0.0639, 0.2402, 0.2444], ["O", "8c", 0.0686, 0.742, 0.262], ["O", "8c", 0.1785, 0.0535, 0.5279]]}}, "values": {"formation_energy_eV_per_atom": -2.722, "energy_above_hull_meV_per_atom": 54, "band_gap_eV": 1.81, "gap_is_direct": false, "least_direct_gap_eV": 2.22, "density_g_per_cm3": 5.17, "volume_Å3_per_atom": 12.85, "magnetic_order": "antiferromagnetic", "kind_of_order_is_decided_in_this_method": true, "net_moment_μB_per_formula_unit": 0.0, "dimensions_of_bonding": 3, "is_polar": true, "nearest_neighbours_Å": {"Al–O": 1.75, "Ni–O": 1.99, "Y–O": 2.31, "Sr–O": 2.47}, "neighbours": {"Sr": "8 O at 2.47 to 2.93 Å [1 more O at 3.28 Å]", "Y": "8 O at 2.31 to 2.63 Å [YO₈ cube]", "Ni": "5 O at 1.99 to 2.09 Å [NiO₅ square pyramid]", "Al": "4 O (2 at 1.75 and 2 at 1.78 Å) [AlO₄ tetrahedron, angles 105 to 126°]", "O1": "2 Al at 1.78 Å (142° apart) and 2 Sr at 2.53 Å", "O2": "2 Ni at 2.00 and 2.02 Å (154° apart), 2 Y at 2.31 and 2.49 Å and 2 Sr at 2.60 and 2.79 Å", "O3": "2 Ni at 1.99 Å (161° apart), 2 Y at 2.35 and 2.63 Å and 2 Sr at 2.57 and 2.81 Å", "O4": "1 Al at 1.75 Å, 1 Ni at 2.09 Å (Al–O–Ni 143°) and 3 Sr (1 at 2.47, 1 at 2.70 and 1 at 2.93 Å)"}, "shortest_distances_of_other_pairs_Å": {"Sr–Ni": 3.09, "Y–Ni": 3.25, "Sr–Al": 3.27, "Sr–Y": 3.29, "Al–Al": 3.37, "Ni–Ni": 3.63, "Ni–Al": 3.64, "Sr–Sr": 3.8, "Y–Y": 3.92}, "lowest_mixture_of_other_formulas": [{"formula": "Sr6Y2Al4O15", "space_group": "C2", "share_of_atoms": 0.519, "formation_energy_eV_per_atom": -3.428, "structure_is_from": "the Materials Project"}, {"formula": "NiO", "space_group": "Fm-3m", "share_of_atoms": 0.308, "formation_energy_eV_per_atom": -1.234, "structure_is_from": "the Materials Project"}, {"formula": "SrY2O4", "space_group": "Pnma", "share_of_atoms": 0.135, "formation_energy_eV_per_atom": -3.711, "structure_is_from": "the Materials Project"}, {"formula": "SrO", "space_group": "Fm-3m", "share_of_atoms": 0.038, "formation_energy_eV_per_atom": -3.05, "structure_is_from": "the Materials Project"}], "energy_above_that_mixture_meV_per_atom": 54}, "notes_on_the_results": {"notes": ["DFT reaches this structure both by itself and after a learned potential has taken the relaxation's first steps. No distortion of lower symmetry was looked for, except any that an order of spins or orbitals brings, so the crystal may be unstable against one.", "Through its 8 O, Sr shares faces with 2 Sr, 1 Y and 3 Ni, edges with 1 Ni and 1 Al, and corners with 5 Sr, 4 Y and 3 Al. Through its 8 O, Y shares faces with 2 Sr, edges with 4 Y and 8 Ni, and corners with 8 Sr. Through its 5 O, Ni shares faces with 3 Sr, edges with 1 Sr and 4 Y, and corners with 4 Ni (Ni–O–Ni 154 to 161°) and 1 Al. Through its 4 O, Al shares edges with 2 Sr, and corners with 6 Sr, 2 Ni and 2 Al (Al–O–Al 142°).", "The formation energy is relative to fcc Sr (ferromagnetic in r²SCAN, unlike the real metal; the moments lower that metal by about 8 meV per Sr atom), hcp Y (ferromagnetic in r²SCAN, unlike the real metal; the moments lower that metal by about 40 meV per Y atom), Ni's fitted energy, fcc Al and O₂'s fitted energy.", "No other structure of this formula was found to lie lower.", "Occupations of the d shells' natural orbitals, out of 1 for each spin, with U = 2.4 eV on Ni: Ni, majority 1.00 × 3, 0.99 × 2 and minority 1.00, 0.99 × 2, 0.22, 0.11."]}, "run_times": {"relaxation_and_ground_state": ["The learned potential PET-OMat, first guess at the structure, which DFT may not use (26 atoms): 10 s on 4 vCPUs (AMD EPYC).", "r²SCAN+U single point, 5 runs (26 atoms): from 22 s (64 k-points, light settings) to 46 s (36 k-points, spin-polarised) on 4 vCPUs (AMD EPYC), summing to 3.1 min.", "r²SCAN+U single point, 18 runs (spin-polarised): from 12 s (26 atoms, 64 k-points, light settings) to 88 s (52 atoms, 64 k-points) on 16 vCPUs (AMD EPYC), summing to 11 min.", "r²SCAN+U search for the lowest filling of the orbitals, 2 runs (26 atoms, 9 k-points, spin-polarised, light settings): 3.8 to 4.1 min each on 4 vCPUs (AMD EPYC).", "r²SCAN+U relaxation, 5 runs: from 13 s (26 atoms, 64 k-points, 2 steps) to 55 s (52 atoms, 16 k-points, spin-polarised, 5 steps) on 16 vCPUs (AMD EPYC), summing to 2.9 min.", "r²SCAN+U single point with band energies, 5 runs (52 atoms, 64 k-points, spin-polarised): from 93 s (bands at 12 k-points) to 3.0 min (bands at 58 k-points) on 16 vCPUs (AMD EPYC), summing to 10 min.", "Together these used 7.0 vCPU-hours."]}}